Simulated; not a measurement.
{"formula": "CaIn2O4", "space_group": "Cmcm", "property": "large polarons", "method": {"name": "r²SCAN, by Fröhlich's model and Feynman's solution of it, from the band masses, the Born charges and the vibrations at Γ", "program": "dft", "known_error": "In our tests on six simple semiconductors and halides, the electrons' coupling lay within 20% of the value that follows from measurements in five (listed by Devreese, arXiv:cond-mat/0004497) and was half of it in CuCl (whose measured phonon we took from memory), and holes, edges of d or f bands and compounds of Pb, Bi or Po weren't tested."}, "notes": ["Spin–orbit coupling is left out. Where an edge is made of the levels of In, other than s levels, it can change that carrier's mass severalfold, and the other values change with the mass.", "Masses are in electron masses, at the polar phonons' energy from each band edge, and α is the Fröhlich coupling. The model leaves out short-range forces, which can trap a carrier whatever its α.", "Here k is in the reciprocal vectors of the cell that is given.", "The remaining notes are on the crystal's structure and ground state.", "The gap of an oxide of Zn, Cd, In or tetravalent Sn in r²SCAN is often half the real one."], "caution": "The crystal's structure or ground state is in some doubt; see the notes after the results.", "structure": {"cell": {"a": 3.201, "b": 10.573, "c": 10.459}, "sites": [["Ca", "4c", 0, 0.1118, 0.25], ["In", "8f", 0, 0.3659, 0.0725], ["O", "4a", 0, 0, 0], ["O", "4c", 0, 0.4568, 0.25], ["O", "8f", 0, 0.2727, 0.6125]], "relaxed_in": "r²SCAN", "starting_structure": "a guess, made by putting other elements into another crystal's structure, and relaxing or resizing it with learned potentials"}, "values": {"electron_frohlich_coupling": 1.5, "electron_polaron_binding_meV": 86, "electron_polaron_mass_m_e": 0.35, "hole_frohlich_coupling": null, "hole_polaron_binding_meV": null, "hole_polaron_mass_m_e": null, "mean_longitudinal_polar_phonon_meV": 56}, "ground_state": {"method": "r²SCAN", "program": "dft", "energy_above_hull_meV_per_atom": 14, "magnetic_order": "none"}, "notes_on_the_results": {"notes": ["ε∞ is 4.24 and ε₀ is 18.0, and 1/ε∞ − 1/ε₀, as a mean over directions, is 0.179. The longitudinal polar modes that screen most lie between 23 and 78 meV. One mean stands for them only roughly.", "Electrons, at Γ: the conductivity mass is 0.27, and α uses ⟨√m⟩² = 0.27. Summed over the polar modes, α is 1.50, and with a mean phonon of 56 meV the length √(ħ/2mω) is 15.9 Å. The polaron is bound by 85.9 meV, and its mass is 0.35.", "Holes, at the zone-boundary point k = (0, 1, 0): the conductivity mass is 1.5, and α uses ⟨√m⟩² = 2.0. Summed over the polar modes, α is 3.93, and with a mean phonon of 58 meV the length √(ħ/2mω) is 5.7 Å. The polaron is bound by 243 meV, and its mass is 8.9. With the band's anisotropy, the coupling is taken to add to the polaron's mass as α = 5.74 would in a round band. By direction and band, the masses run from about 0.67 to 5.6 or more, so one mass stands for them only roughly. The polaron's mass is unsure, since at so strong a coupling it rises steeply with any error in α, and the carrier may trap itself. None of these numbers for the holes counts as a value, since in r²SCAN another valley at the zone-boundary point k = (0.5, 0.5, 0), or a flat stretch of the band, lies within 0.05 eV of their edge, and the model leaves that out.", "The remaining notes are on the crystal's structure and ground state.", "The crystal lies 14 meV per atom above another structure of this formula, one built by analogy with a form of SrIn₂O₄, in space group Pnma."]}, "run_times": {"this_property": ["r²SCAN DFPT Γ-point phonons, permittivity and Born charges with their ground state (14 atoms, 80 k-points, further k-points of its own for the field's response): 55 s on 16 vCPUs (AMD EPYC).", "r²SCAN single point with band energies, 5 runs (14 atoms, 80 k-points): from 10 s (bands at 19 k-points) to 15 s (bands at 56 k-points) on 4 vCPUs (AMD EPYC), summing to 60 s.", "Together these used 19 vCPU-minutes."]}}